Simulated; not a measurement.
{"formula": "SrCaO2", "space_group": "I4_1/amd", "property": "point defect", "of": {"defect": "interstitial O"}, "method": {"name": "HSE06 supercell at one k-point, with the atoms held where r²SCAN left them after a search in PBEsol, and corrected for its size", "program": "VASP 6.6.1, with our DFT code for the band gap and the permittivities, and pydefect 0.10.1 for the correction"}, "notes": ["Charges from +2 to −2 were calculated, in a supercell of 64 atoms whose images lie 10.0 Å apart. There, at one mean-value k-point, away from Γ, VASP relaxed 13 defect structures with PBEsol, and then, with r²SCAN, the best at each charge that the defect held. A relaxation stops, often at its first step in the second functional, once it is predicted to gain under 4 meV more in the first or 8 meV in the second, and that gain is counted. One that runs out of steps may have up to 50 meV left. The size correction (after Kumagai and Oba) uses a static permittivity of 16 to 22 by axis.", "Each charge's spin was chosen at a k-point that splits degenerate levels, and in PBEsol unless another came close there, so a higher one may be the true one. Only its likeliest places were calculated, so a lower one may have been missed. Only the nearest neighbours are listed, so longer bonds may be left out.", "The remaining notes are on the crystal's structure and ground state.", "The gap in r²SCAN is typically 20 to 30% too narrow, by our tests."], "caution": "Some of these results are doubtful; see the notes after them.", "structure": {"origin_choice": 2, "cell": {"a": 5, "c": 9.926}, "sites": [["Sr", "4a", 0, 0.75, 0.125], ["Ca", "4b", 0, 0.25, 0.375], ["O", "8e", 0, 0.25, 0.1351]], "relaxed_in": "r²SCAN", "starting_structure": "a calculated one from the Alexandria database"}, "values": {"host_band_gap_eV": 5.02, "stable_charges": [0, -2], "further_charges_may_be_stable": true, "transition_levels": [{"charges": "0/-2", "above_valence_band_eV": 3.25, "below_conduction_band_eV": 1.77}]}, "ground_state": {"method": "r²SCAN", "program": "our DFT code", "energy_above_hull_meV_per_atom": 35, "magnetic_order": "none"}, "notes_on_the_results": {"notes": ["VASP then ran HSE06 on four of the defect's structures and on the perfect cell, with the atoms held. Those are the states that were stable in r²SCAN or might become so, and the hybrid hasn't tested any other charge. The valence-band top is the perfect cell's highest level, moved by r²SCAN's step from its k-point to the true top, and the gap of 5.0 eV is HSE06's by our DFT code.", "A charge of +1 isn't counted, since its last carriers may belong to the host, and stay near the defect only in so small a cell. But it may be a real state of the defect.", "As the Fermi level rises through the gap, the defect's charge seems to go from +1 to 0, then −2. (+1/0) isn't settled, and came out 0.01 eV above the valence-band top and 5.01 eV below the conduction-band bottom. (0/−2) lies 3.25 eV above the valence-band top and 1.77 eV below the conduction-band bottom. It takes more than one electron at once (negative U), and there the charge −1 lies 0.31 eV higher.", "Counting from the valence-band top, the study from r²SCAN's energies, in the same gap, has (0/−2) at 3.13 eV.", "At a charge of −2, it has 2 Ca at 2.09 Å, 2 Sr at 2.24 Å and 2 O at 2.54 Å. At a charge of 0, it has 1 O at 1.47 Å. At a charge of +1, with one unpaired electron and 50% of the atoms' spin on four O, it has 1 O at 1.44 Å.", "At a charge of +1, HSE06 leaves a force of 1.9 eV/Å, net of any in the perfect cell, on an atom, so that state might gain up to some tenths of an eV by relaxing.", "HSE06 often makes so wide a gap too narrow, by a few tenths of an eV or, in the widest, by over 2 eV, so levels may lie further from one edge or both than is given, and one just inside the true gap may be missed.", "The remaining notes are on the crystal's structure and ground state.", "Another structure of this formula, one from Alexandria in space group R-3m, lies 6 meV per atom below the crystal."], "on_the_method": {"known_error": "This sort of defect wasn't checked systematically, but donors' levels deeper than 0.1 eV were 0.3 eV from measured ones on average, and anion vacancies' 0.5 eV."}}, "run_times": {"this_property": ["Our DFT code, r²SCAN single point (8 atoms, 75 k-points): 4 s on 4 vCPUs (AMD EPYC).", "Our DFT code, HSE06 single point with band energies (8 atoms, 75 k-points, bands at 1 k-point): 17 s on 16 vCPUs (AMD EPYC).", "Our DFT code, r²SCAN single point with band energies (8 atoms, 147 k-points, bands at 4 k-points): 5 s on 4 vCPUs (AMD EPYC).", "Our DFT code, r²SCAN DFPT Γ-point phonons, permittivity and Born charges with their ground state (8 atoms, 75 k-points, further k-points of its own for the field's response): 26 s on 4 vCPUs (AMD EPYC).", "pydefect, finite-size charge corrections, 16 runs: 2 s each on 4 vCPUs, summing to 32 s.", "Its runs, timed or not, include those on the perfect crystal, and the semilocal search for the defect's structures."]}}